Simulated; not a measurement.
{"formula": "NdY3S6", "space_group": "P2_1/m", "property": "lattice thermal conductivity", "of": {"temperature_K": 600}, "method": {"name": "the phonons' Boltzmann equation with three-phonon, four-phonon and isotope scattering, and wave-like tunnelling between branches, on forces from r²SCAN", "program": "Our DFT code, phono3py 4.13 and FourPhonon 1.3, with our own scripts for the force constants", "known_error": "In our test of r²SCAN near 300 K on 44 crystals that are bonded in three dimensions, it lay typically 13% above single crystals' measured values and 50% above polycrystals', and one in ten was off by a factor of 2."}, "notes": ["The crystal is taken as perfectly ordered, and any mixing of its elements on one kind of site, as in a solid solution, would usually lower the conductivity, and greatly if their masses differ widely.", "The conductivity is a mean over directions, for the perfect lattice as it is at 0 K, whether or not that survives to this temperature.", "The force constants were fitted to the forces in 70 randomly displaced supercells, with Born charges found by perturbation theory in our DFT code with r²SCAN.", "The strongest bonds set the cubic forces' share, which says little of a loosely held atom.", "The carriers' medians are weighted by the heat that each mode carries, and that of the free path needn't be the product of the other two. These medians follow whichever modes still carry the heat, so more scattering can raise them.", "Branches are counted from the lowest at each wavevector.", "The phonons' mesh has 325 wavevectors, and a listed mode's share of the heat is that of all its equivalent wavevectors together. The modes nearest Γ also stand for the longer waves that the mesh misses, so their shares, and those of the lowest frequencies, depend on the mesh.", "Tunnelling between branches is in the conductivity, and is left out of the shares of the heat and of the medians.", "The 4f levels of Nd, which scatter phonons and hold heat in a real crystal, are left out.", "An element's sites are numbered in the order in which the structure lists them.", "Wavevectors q are in the reciprocal axes of the conventional cell.", "Our tests of these vibrations against measurement had no crystal with a partly filled 4f shell in the core.", "The remaining notes are on the crystal's structure and ground state.", "Nd is calculated as trivalent, with its 4f electrons held in the core, so their moment and levels are left out. Its PAW file is pslibrary's, regenerated with an added f projector that was set by agreement with VASP.", "The gap in r²SCAN is typically 20 to 30% too narrow, by our tests."], "values": {"conductivity_W_per_m_K": 1.8, "conductivity_by_axis_W_per_m_K": {"a": 1.3, "b": 2.3, "c": 1.7}, "isotopically_pure_conductivity_W_per_m_K": 1.8, "conductivity_in_100_nm_grains_W_per_m_K": 1.5, "conductivity_by_axis_within_one_100_nm_grain_W_per_m_K": {"a": 1.1, "b": 2.0, "c": 1.3}, "frequency_below_which_heat_is_carried_in_100_nm_grains_cm-1": {"50%": 58, "90%": 138}, "percent_of_heat_by_the_lowest_three_branches_in_100_nm_grains": 54, "lattice_thermal_diffusivity_mm2_per_s": 1.0, "isochoric_heat_capacity_MJ_per_m3_K": 1.71, "heat_carriers": {"median_free_path_nm": 16, "median_speed_km_per_s": 2.6, "median_lifetime_ps": 6.2, "percent_of_heat_capacity_that_carries_half_the_heat": 0.84}, "frequency_below_which_heat_is_carried_cm-1": {"50%": 49, "90%": 125}, "percent_of_heat_by_frequency_cm-1": {"0 to 20": 8, "20 to 40": 28, "40 to 60": 24, "60 to 80": 14, "80 to 100": 8, "100 to 120": 7, "120 to 140": 4, "140 to 160": 2, "160 to 180": 2, "over 180": 5}, "percent_of_heat_by_branch": {"1": 17, "2": 23, "3": 22, "4": 4, "5": 3, "6": 4, "7 to 60": 26}, "modes_that_carry_the_most_heat": [{"branch": 3, "at": "q = (0, 1/13, 0)", "equivalent_wavevectors": 2, "frequency_cm-1": 36, "speed_km_per_s": 5.5, "lifetime_ps": 19, "percent_of_heat": 3.9}, {"branch": 3, "at": "q = (0, 0, 1/5)", "equivalent_wavevectors": 2, "frequency_cm-1": 35, "speed_km_per_s": 5.6, "lifetime_ps": 18, "percent_of_heat": 3.6}, {"branch": 3, "at": "q = (1/5, 0, 0)", "equivalent_wavevectors": 2, "frequency_cm-1": 34, "speed_km_per_s": 5.2, "lifetime_ps": 15, "percent_of_heat": 2.6}, {"branch": 3, "at": "q = (0, 1/13, 1/5)", "equivalent_wavevectors": 4, "frequency_cm-1": 49, "speed_km_per_s": 5.1, "lifetime_ps": 8.2, "percent_of_heat": 2.5}, {"branch": 2, "at": "q = (0, 1/13, 1/5)", "equivalent_wavevectors": 4, "frequency_cm-1": 28, "speed_km_per_s": 3.1, "lifetime_ps": 20, "percent_of_heat": 2.2}, {"branch": 1, "at": "q = (0, 0, 1/5)", "equivalent_wavevectors": 2, "frequency_cm-1": 18, "speed_km_per_s": 2.9, "lifetime_ps": 41, "percent_of_heat": 2.2}, {"branch": 2, "at": "q = (1/5, 1/13, 0)", "equivalent_wavevectors": 4, "frequency_cm-1": 29, "speed_km_per_s": 3.1, "lifetime_ps": 19, "percent_of_heat": 2.1}, {"branch": 3, "at": "q = (1/5, 1/13, 0)", "equivalent_wavevectors": 4, "frequency_cm-1": 45, "speed_km_per_s": 4.6, "lifetime_ps": 7.7, "percent_of_heat": 1.9}], "heat_capacity_weighted_anharmonic_linewidth_percent_of_frequency": 3.4, "cubic_forces_at_classical_thermal_displacements_percent_of_harmonic": 24, "four_phonon_percent_of_heat_carrying_phonons_scattering": 8, "tunnelling_percent_of_conductivity": 17}, "structure": {"cell": {"a": 11.082, "b": 3.991, "c": 11.357, "beta": 108.71}, "sites": [["Nd", "2e", 0.0484, 0.25, 0.194], ["Y", "2e", 0.1615, 0.25, 0.5862], ["Y", "2e", 0.4394, 0.25, 0.3323], ["Y", "2e", 0.6809, 0.25, 0.0024], ["S", "2e", 0.1164, 0.25, 0.9628], ["S", "2e", 0.3957, 0.25, 0.5596], ["S", "2e", 0.4773, 0.25, 0.1116], ["S", "2e", 0.7371, 0.25, 0.7731], ["S", "2e", 0.8048, 0.25, 0.2513], ["S", "2e", 0.9181, 0.25, 0.5947]], "relaxed_in": "r²SCAN", "starting_structure": "a calculated one from the Materials Project"}, "ground_state": {"method": "r²SCAN", "program": "our DFT code", "energy_above_hull_meV_per_atom": 0, "magnetic_order_without_4f_moments": "none"}, "notes_on_the_results": {"notes": ["The conductivity would be 7% higher without four-phonon scattering, and 1% lower in the relaxation-time approximation.", "Our own correction for the longest sound waves, which phono3py's mesh samples poorly, gives 12% of the conductivity.", "The grains' walls are taken to scatter every phonon. The conductivity in grains includes 0.31 W/(m K) of tunnelling, which was calculated again with the walls' scattering added to the modes' widths. The values by axis within one grain include tunnelling.", "Tunnelling isn't calculated again for the mean values without four-phonon scattering and with one isotope of each element, but is held at 0.31 W/(m K).", "By the fitted force constants, the lowest optical mode at Γ is 51 cm⁻¹, moving the atoms mostly along b, with 65% of its kinetic energy on Y (33% on Y1 and 19% on Y3) and 31% on S; and the lowest mode of the waves that double the cell, at q = (1/2, 0, 0), is 31 cm⁻¹, moving the atoms mostly along b, with 38% of its kinetic energy on Y (35% on Y1), 32% on Nd and 29% on S (12% on S5 and 11% on S6). Under 40 cm⁻¹ the fit can be off by tens of cm⁻¹, and can hide a weak instability. A mode can be low because its atoms are heavy, so these shares needn't show which atom is held most loosely.", "A separate calculation of its harmonic spectrum, by frozen waves, found no imaginary mode at its own wavevectors."]}, "run_times": {"this_property": ["Drawing of randomly displaced supercells: 2 s on 4 vCPUs (Intel Xeon).", "Our DFT code, r²SCAN single point, 74 runs: from 7 s (60 atoms, 4 k-points) to 94 s (100 atoms, 2×2×2 k-mesh) on 16 vCPUs, summing to 43 min.", "Our DFT code, r²SCAN DFPT permittivity and Born charges with their ground state (20 atoms, 48 k-points, 336-point k-mesh for the field's response in a reduced basis): 12 min on 16 vCPUs (Intel Xeon).", "phono3py and FourPhonon, phonon Boltzmann transport with three-phonon scattering and randomly sampled four-phonon processes, after a fit of force constants to given forces (20 atoms, 325 three-phonon q-points): 7.2 min on 16 vCPUs (AMD EPYC).", "Together these used 17 vCPU-hours."]}}